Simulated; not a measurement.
{"formula": "NaAg3Cl6", "space_group": "Cmmm", "property": "plasma frequency and Fermi velocity", "method": {"name": "r²SCAN+rVV10", "program": "The DFT code and BoltzTraP2 26.3.1", "known_error": "In our tests on 28 metals, its plasma frequencies missed the measured ones by 13% in the median and were mostly too high, most of all in the magnets Fe and FeSn, at 1.7 and 2.6 times the measured."}, "notes": ["BoltzTraP2 interpolated the bands from 390 irreducible k-points. The sums over the Fermi surface are at 300 K, without spin–orbit coupling. The plasma frequency is Drude's, unscreened. All electrons are taken to have one mean free path λ, which isn't calculated. Correlations that make electrons heavier are left out."], "caution": "The crystal's structure or ground state is in some doubt; see the notes after the results.", "structure": {"cell": {"a": 9.134, "b": 13.259, "c": 3.991}, "sites": [["Na", "2a", 0, 0, 0], ["Ag", "2b", 0.5, 0, 0], ["Ag", "4f", 0.25, 0.25, 0.5], ["Cl", "4j", 0, 0.1601, 0.5], ["Cl", "8p", 0.189, 0.3759, 0]], "relaxed_in": "r²SCAN+rVV10", "starting_structure": "a calculated one from the Open Quantum Materials Database"}, "values": {"plasma_frequency_eV": 1.26, "rms_fermi_velocity_1e5_m_per_s": 2.14, "resistivity_times_mean_free_path_1e-16_ohm_m2": 71.8, "lowest_plasma_frequency_eV": 0.83, "highest_plasma_frequency_eV": 1.66, "resistivity_times_mean_free_path_along_best_axis_1e-16_ohm_m2": 40.7, "resistivity_times_mean_free_path_along_worst_axis_1e-16_ohm_m2": 129}, "ground_state": {"method": "r²SCAN+rVV10", "program": "dft", "energy_above_hull_meV_per_atom": 41, "magnetic_order": "none"}, "notes_on_the_results": {"notes": ["The plasma frequency is 1.66 eV along a, 1.13 along b and 0.83 along c, with a root mean square of 1.26. On their own k-mesh, these sums have 0.32 states per eV and atom at the Fermi level.", "The resistivity times λ is 40.7 × 10⁻¹⁶ Ω m² along a, 105 along b and 129 along c, with a harmonic mean of 71.8.", "The remaining notes are on the crystal's structure and ground state.", "By the formula's charges, there are holes on its Ag or its anions, which r²SCAN+rVV10 may spread too far. So the real crystal may have moments or a gap, as most other salts with such holes do in our calculations."]}, "run_times": {"this_property": ["r²SCAN+rVV10 single point with band energies, 5 runs (10 atoms, 168 k-points): from 10 s (bands at 390 k-points) to 26 s (bands at 320 k-points) on 16 vCPUs, summing to 81 s.", "BoltzTraP2, band interpolation and Boltzmann transport, 3 runs (10 atoms, 3 bands): from 2 s (63 irreducible k-points) to 3 s (390 irreducible k-points) on 4 vCPUs, summing to 7 s.", "Together these used 22 vCPU-minutes."]}}